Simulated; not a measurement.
{"formula": "Rb2HgNpCl6", "space_group": "R-3", "property": "magnetic ground state among collinear orders", "method": {"name": "r²SCAN+rVV10", "program": "dft", "known_error": "On compounds of Ce, Yb and the actinides in our tests, it told rightly whether a magnet has a net moment or is an antiferromagnet in 29 of 41, and gave moments to 30 of 43 that have no magnetic order."}, "notes": ["The moments are spins alone, and a site's is that within a sphere whose radius is about 0.4 of its atom's shortest bond.", "The values with spin–orbit coupling rest on a further run, with no atom moved and the spins started along c. All the others leave it out. A small change in an actinide's spin doesn't show that the coupling matters little.", "A partly filled 5f shell has several states in r²SCAN, and a calculation can end in one that is up to 0.1 eV per atom above the lowest, with another gap and another ranking of the magnetic orders.", "The moments on neptunium are the spins alone, without the orbital moment, which opposes the spin and is usually as large or larger. The real moments on neptunium, and their order, may be quite different, or they may vanish.", "r²SCAN puts the filled 5f levels of neptunium too high and the empty ones too low, so the real gap may be much wider than r²SCAN's, as it was by 1.5 to 2 eV in our tests of three dioxides.", "With spin–orbit coupling a gap in r²SCAN+rVV10 is usually too narrow, so it needn't be nearer the real one than the gap without."], "caution": "Some of these results are doubtful; see the notes after them.", "structure": {"cell": {"a": 8.447, "c": 16.26}, "sites": [["Rb", "6c", 0, 0, 0.2338], ["Hg", "3a", 0, 0, 0], ["Np", "3b", 0, 0, 0.5], ["Cl", "18f", 0.0186, 0.2624, 0.5914]], "relaxed_in": "r²SCAN+rVV10", "starting_structure": "a calculated one from the Alexandria database"}, "values": {"magnetic_order": "ferromagnetic", "kind_of_order_is_decided_in_this_method": false, "net_moment_μB_per_formula_unit": 3.0, "magnetisation_T": 0.1, "site_moments_μB": {"Np": 2.87}, "with_spin_orbit": {"sizes_of_spin_moments_μB": {"Np": 2.73}, "net_spin_moment_μB_per_formula_unit": 2.87}, "without_it_on_the_same_k_points": {"sizes_of_spin_moments_μB": {"Np": 2.87}, "net_spin_moment_μB_per_formula_unit": 3.0}, "list_of_orders": null}, "ground_state": {"method": "r²SCAN+rVV10", "program": "dft", "energy_above_hull_meV_per_atom": 103}, "notes_on_the_results": {"notes": ["The crystal's relaxation moved far from the starting structure.", "The crystal's relaxation began in space group R3 with 10 atoms in the primitive cell, and ended within 0.03 Å of the higher symmetry of space group R-3.", "The magnetic order is undecided, since the lowest states are too close to rank with confidence. One of them has opposed spins and no net moment, and the values are for another.", "No state is clearly lower than this one, of those found from nine collinear starts. With the two compared states relaxed and with the full k-points, the best other state lies 0.2 meV per Np lower. That is so slight that parallel spins are shown by convention.", "The rougher runs and the final ones disagree, so the differences from parallel spins in the rougher runs aren't couplings of the spins, and the order is in doubt.", "Two rougher runs on one structure, from the same starting spins, ended 59 meV per atom apart, probably in different states of the electrons, so the differences between the crystal's magnetic orders are in doubt."]}}